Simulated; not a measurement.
{"what": "Modifying a surface, as before an etch: added S, on bare Cu(100)", "coverage": "1 S atom in the cell, which is 1.0 per nm², or 1/16 for each (1×1) cell of the unreconstructed face", "series": "The coverage changes, through 1, 4, 8, 12 and 16 in the cell.", "method": "Plane-wave PAW DFT in our DFT code, with a smooth cutoff centred on 570 eV, a Γ-centred 3×3 mesh, a dipole correction, and Gaussian smearing of 0.2 eV, extrapolated to zero. Slabs and gases were relaxed in r²SCAN+rVV10. RPBE and rev-vdW-DF2 are single points on the r²SCAN+rVV10 structures and lattice, and of those only rev-vdW-DF2 has dispersion. The cell keeps the untreated lattice, so a modified layer can be strained. Energies have no zero-point, thermal or spin–orbit terms, and none is a barrier. Each slab's energy had a search for lower electronic states, spin-polarised ones included. Each gas is the lowest of a few shapes, in each functional's own lowest spin, which needn't be the measured ground state.", "starting_surface": "Cu₈₀, over 101.4 Å². The slab was cut from the bulk crystal, with 5 atomic layers. The lowest 2 are held at the bulk's places.", "search": "Basin hopping with short anneals, on the learned potentials PET-MAD-XS and PET-MAD-S (1.6), which have no spin, tried 5,866 structures, with the added atoms on the surface, in its bonds and beneath it. The lowest structures with other added elements were also tried here, first on a learned potential. The surface's own atoms could move, but none was added or lost. A structure didn't count if a molecule had come off, if two like added atoms had bonded, if one lay among the held atoms, or if it stood over 6 Å above the starting top. DFT calculated 2 of them and relaxed 2, with PET-MAD-S choosing the optimiser's steps. DFT ranked them without spin, apart from the few that had a search for lower states. The lowest in this cell needn't be the real surface's form, nor one that it can reach.", "known_errors": "This kind's check against measurements passed for structures, and missed for energies and levels. In r²SCAN+rVV10, 25 bond lengths of adatoms on metals, Si and Ge were off by a mean 1.3% (0.03 Å), and the commonest site was right in all 30 layers, though for I on Ni(100) the lowest structure was a rebuilt one, and not the measured overlayer. It overbound H, O, Cl and I on metals by a mean 12% of the bond to the free atom (0.41 eV in 14 cases, against a mark of 8%), and by 28% in the four with a halogen. On those 14, rev-vdW-DF2 erred by 12% and RPBE by 5%. They take the lowest calculated coverage, which can be below the measured one. In r²SCAN+rVV10, eight changes of a work function, ionisation energy or electron affinity were off by a mean 38% (0.51 eV, against a mark of 25%), and 11 of 12 measured signs were right. The largest error was 87% (2.6 eV), for O on diamond, where the search found a rebuilt layer that the real surface needn't have. Against nine measured enthalpies of reactions among main-group gases, the bare electronic energies were off by a mean 2% (0.16 eV) in r²SCAN+rVV10, 8% in RPBE, 5% in rev-vdW-DF2 and 2% in HSE06. Against four of tungsten's fluorides, which also lack spin–orbit coupling, r²SCAN+rVV10 overbound by a mean 7% (0.9 eV). Removal energies haven't been checked against measurements, and aren't etch rates. They can jump by several eV between coverages, with how well the hole heals. Of about 1,600 whose remaining atoms another calculation also reached, a fifth were over 10% lower with the rest in its lowest known form. RPBE's removal energies can be far below the others'. In one test each on Si, TiN and HfO₂, relaxing the slabs in RPBE at its own volume raised them by 1, 5 and 19% (up to 0.65 eV), which closed under a fifth of that difference. A second search, twice as hard and from another seed, ended over 0.05 eV a cell above or below the first in 3 of 78 plain overlayers, and in 33 of 76 rebuilt layers. Those 33 differed by a median 3% of the mean reaction energy (0.04 eV), and four by over 10%. On the same structures and one k-point, VASP differed from our DFT code by a mean 0.7% in both 173 reaction energies (0.01 eV) and 100 removal energies (0.03 eV).", "lowest_structure_in_r²SCAN+rVV10": "The added atoms lie on the surface, and break none of its back bonds.", "reaction_energies_eV (negative is downhill)": [{"reaction": "1/2 S₂(g) → S(surface)", "mean_from_the_starting_surface": {"r²SCAN+rVV10": -2.86, "RPBE": -1.97, "rev-vdW-DF2": -2.47}, "methods_on_its_sign": "they agree"}, {"reaction": "S(g) → S(surface)", "mean_from_the_starting_surface": {"r²SCAN+rVV10": -5.29, "RPBE": -4.32, "rev-vdW-DF2": -4.93}, "methods_on_its_sign": "they agree"}, {"reaction": "H₂S(g) → S(surface) + H₂(g)", "mean_from_the_starting_surface": {"r²SCAN+rVV10": -2.05, "RPBE": -1.21, "rev-vdW-DF2": -1.7}, "methods_on_its_sign": "they agree"}], "taking_off_an_atom": {"about": "The energy to take one atom of the surface into the gas, alone or with ligands from within 5 Å. PET-MAD-S ranked up to 12 unlike atoms that have enough within that reach, mostly with only their own and the nearest others, and DFT relaxed what the easiest of those left behind. That had no further search, so each value is an upper bound on its reaction's energy in this cell. A lone atom was taken from a modified site. Bonds and moves are net changes, since a like atom can drop into the hole. Only these products were tried.", "from_this_surface": [{"leaves_as": "Cu(g)", "its_unpaired_electrons_in_r²SCAN+rVV10": 1, "energy_eV": {"r²SCAN+rVV10": 4.97, "RPBE": 3.65, "rev-vdW-DF2": 4.31}, "methods_on_the_sign": "they agree", "bonds_cut": {"Cu–Cu": 8, "Cu–S": 1}, "atoms_tried": 1, "largest_move_of_the_rest_Å": 0.12}], "from_the_starting_surface": [{"leaves_as": "Cu(g)", "its_unpaired_electrons_in_r²SCAN+rVV10": 1, "energy_eV": {"r²SCAN+rVV10": 4.73, "RPBE": 3.5, "rev-vdW-DF2": 4.13}, "methods_on_the_sign": "they agree", "bonds_cut": {"Cu–Cu": 8}, "atoms_tried": 1, "largest_move_of_the_rest_Å": 0.03}]}, "the_modified_layer": {"about": "All in r²SCAN+rVV10, as means over each group. For the surface's own atoms, two numbers are the values before and after the modification. Bonds are judged by distance. A back bond joins two of the starting surface's atoms, other than H and terminal groups, and counts as broken once it's 25% longer or another atom has gone into it. ICOHP (more negative for a stronger covalent bond, and not a bond energy) and the bond order ICOBI come from our DFT code's own, still provisional projection, and compare only between bonds of the same elements. Bader's charges are left out where their basins are in doubt. Löwdin's depend on the projection, and show only trends.", "added_atoms": [{"atoms": "1 S, bonded to 4 Cu", "height_over_those_Å": 1.32, "Bader_charge_e": -0.71, "Löwdin_charge_e": -0.75, "S–Cu": {"length_Å": 2.261, "ICOHP_eV": -1.93, "ICOBI": 0.27}}], "lowest_and_highest_added_atom_over_the_starting_top_Å": [1.4, 1.4], "mean_distance_to_the_nearest_like_added_atom_Å": {"S": 10.07}, "the_surface's_atoms": [{"atoms": "4 Cu, bonded to 1 S of the added atoms", "rise_Å": 0.08, "Bader_charge_e": [-0.02, 0.15], "change_of_Löwdin_charge_e": 0.19, "back_bonds_an_atom": {"before": 8.0, "kept": 8.0}, "kept_back_bonds": {"to": "Cu", "length_Å": [2.499, 2.54], "ICOHP_eV": [-0.91, -0.81], "ICOBI": [0.129, 0.112]}}], "broken_back_bonds_in_the_cell": 0}, "levels_eV": {"work_function_before_and_after": {"r²SCAN+rVV10": [4.59, 4.79], "RPBE": [4.34, 4.53], "rev-vdW-DF2": [4.76, 4.92]}, "its_change": {"r²SCAN+rVV10": 0.19, "RPBE": 0.19, "rev-vdW-DF2": 0.17}}, "other_structures": {"others_that_r²SCAN+rVV10_relaxed_to_within_0.01_to_0.2_eV_a_cell": 0, "some_with_other_sites_or_bonds (which needn't be the next lowest)": [{"r²SCAN+rVV10_energy_above_this_one_eV_a_cell": 0.68, "added_atoms": "1 S bonded to 4 Cu. Broken bonds of the surface's own: 8. New ones: 7."}]}, "structure": {"about": "Relaxed in r²SCAN+rVV10, in Cartesian Å, and without its 32 deepest atoms.", "cell": [[10.07, 0.0, 0.0], [0.0, 10.07, 0.0], [0.0, 0.0, 27.0]], "added": ["S 5.04 10.07 10.49"], "others": ["Cu 6.33 8.77 9.17", "Cu 6.33 1.30 9.17", "Cu 3.74 8.77 9.17", "Cu 3.74 1.30 9.17", "Cu 8.81 6.30 9.08", "Cu 1.26 6.30 9.08", "Cu 1.26 3.77 9.08", "Cu 8.81 3.77 9.08", "Cu 6.29 6.27 9.06", "Cu 6.29 3.80 9.06", "Cu 8.83 8.81 9.06", "Cu 8.83 1.26 9.06", "Cu 1.24 8.81 9.06", "Cu 1.24 1.26 9.06", "Cu 3.78 3.80 9.06", "Cu 3.78 6.27 9.06", "Cu 7.54 7.57 7.37", "Cu 7.54 2.50 7.37", "Cu 2.53 2.50 7.37", "Cu 2.53 7.57 7.37", "Cu 5.04 7.56 7.36", "Cu 7.54 10.07 7.36", "Cu 2.53 10.07 7.36", "Cu 5.04 2.50 7.36", "Cu 0.00 5.03 7.35", "Cu 0.00 7.54 7.34", "Cu 7.56 5.03 7.34", "Cu 0.00 2.53 7.34", "Cu 2.51 5.03 7.34", "Cu 5.04 10.07 7.34", "Cu 5.04 5.03 7.33", "Cu 0.00 10.07 7.33", "Cu 3.78 8.81 5.57", "Cu 3.78 1.26 5.57", "Cu 6.29 8.81 5.57", "Cu 6.29 1.26 5.57", "Cu 8.81 6.30 5.56", "Cu 8.81 3.77 5.56", "Cu 1.26 3.77 5.56", "Cu 1.26 6.30 5.56", "Cu 3.78 3.78 5.56", "Cu 3.78 6.29 5.56", "Cu 6.29 3.78 5.56", "Cu 6.29 6.29 5.56", "Cu 8.81 8.81 5.56", "Cu 8.81 1.26 5.56", "Cu 1.26 8.81 5.56", "Cu 1.26 1.26 5.56"]}, "run_times": ["r²SCAN+rVV10 relaxation of the starting surface in our DFT code, with other functionals' single points (80 atoms): 1,246 s on 16 vCPUs (AMD EPYC).", "r²SCAN+rVV10 relaxations of a gas in our DFT code, with other functionals' single points, 5 runs (1 to 3 atoms): 29 to 671 s each on 8 vCPUs (AMD EPYC).", "relaxations with the treatment undone, on the learned potential PET-MAD-S (1.6): 36 s on 32 vCPUs (AMD EPYC).", "r²SCAN+rVV10 relaxations of the surfaces that products leave behind, in our DFT code, with other functionals' single points, 2 runs (79 to 80 atoms): 640 to 730 s each on 32 vCPUs (AMD EPYC).", "basin hopping on the learned potentials PET-MAD-XS and PET-MAD-S (1.6), 2 runs (81 atoms): 552 to 775 s each on 16 vCPUs (AMD EPYC, Intel Xeon).", "r²SCAN+rVV10 relaxations of a coverage's candidates in our DFT code, with other functionals' single points (81 atoms): 1,197 s on 32 vCPUs (AMD EPYC).", "relaxations with a learned potential, and not DFT (81 atoms): 1 s on one shared H100."]}